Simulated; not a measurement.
{"formula": "VCl4", "space_group": "P-1", "property": "relaxed structure and formation energy", "method": {"name": "r²SCAN+U+rVV10 (U = 1 eV on V)", "program": "dft", "known_error": "On oxides and halides with a U in our tests, it missed measured formation enthalpies by 0.03 eV per atom and volumes by 2% on average. Its competing phases and elements may have used any of our builds. Put on one zero, their energies agreed within 0.13 meV per atom in nine of ten, but about one magnetic run in fifty ended in another state."}, "notes": ["The hull is built from a list of measured and predicted phases of these elements, in the same method. Most of those were relaxed by a learned potential and then loosely by DFT, which in a few left the potential's cell as it was.", "The energies of the metals with a U, and of O₂, F₂ and Cl₂, each have a shift that is fitted to measured formation enthalpies.", "A label such as V1 counts that element's sites, in the structure's order.", "The formation energy is relative to V's fitted energy and Cl₂'s fitted energy.", "In our tests on five chlorides and bromides, the gap in r²SCAN with a U was up to 1.5 eV too narrow.", "r²SCAN+U+rVV10 can choose the wrong magnetic order, or give one to a crystal that really has none.", "A U can give moments to a compound with one d electron that really has none, as it does the metal SrVO₃, and VO₂, whose ions really pair."], "caution": "Some of these results are doubtful; see the notes after them.", "structure": {"cell": {"a": 6.312, "b": 9.507, "c": 9.526, "alpha": 77.79, "beta": 89.43, "gamma": 89.59}, "sites": [["V", "2i", 0.0769, 0.2505, 0.1326], ["V", "2i", 0.4212, 0.2481, 0.6328], ["Cl", "2i", 0.0656, 0.0669, 0.3067], ["Cl", "2i", 0.0765, 0.5706, 0.8047], ["Cl", "2i", 0.084, 0.81, 0.0419], ["Cl", "2i", 0.1024, 0.3083, 0.5723], ["Cl", "2i", 0.3966, 0.3133, 0.0769], ["Cl", "2i", 0.4182, 0.5789, 0.3026], ["Cl", "2i", 0.427, 0.8078, 0.5495], ["Cl", "2i", 0.4295, 0.0711, 0.8134]], "relaxed_in": "r²SCAN+U+rVV10 (U = 1 eV on V)", "before_relaxation": {"source": "a calculated one from the Materials Project", "space_group": "P-1", "cell": {"a": 6.509, "b": 9.776, "c": 9.843, "alpha": 77.77, "beta": 89.58, "gamma": 89.69}, "sites": [["V", "2i", 0.0751, 0.2491, 0.1357], ["V", "2i", 0.4245, 0.2484, 0.6362], ["Cl", "2i", 0.0672, 0.0702, 0.3038], ["Cl", "2i", 0.0744, 0.5771, 0.8045], ["Cl", "2i", 0.0811, 0.8088, 0.0338], ["Cl", "2i", 0.1165, 0.3082, 0.576], ["Cl", "2i", 0.3843, 0.3115, 0.0809], ["Cl", "2i", 0.4195, 0.584, 0.3001], ["Cl", "2i", 0.4269, 0.8043, 0.5402], ["Cl", "2i", 0.4287, 0.0748, 0.8097]]}}, "values": {"formation_energy_eV_per_atom": -1.212, "energy_above_hull_meV_per_atom": 13, "band_gap_eV": 0.7, "gap_is_direct": false, "least_direct_gap_eV": 0.75, "density_g_per_cm3": 2.29, "volume_Å3_per_atom": 27.93, "magnetic_order": "ferromagnetic", "kind_of_order_is_decided_in_this_method": false, "net_moment_μB_per_formula_unit": 1.0, "dimensions_of_bonding": 0, "is_polar": false, "nearest_neighbours_Å": {"V–Cl": 2.14}, "neighbours": {"V1 and V2": "4 Cl at 2.14 Å [VCl₄ tetrahedron]", "Cl1, Cl2, Cl3, Cl4, Cl5, Cl6, Cl7 and Cl8": "1 V at 2.14 Å"}, "lowest_mixture_of_other_formulas": [{"formula": "V2Cl9", "space_group": "P6_3/mcm", "share_of_atoms": 0.733, "formation_energy_eV_per_atom": -1.113, "structure_is_from": "our own calculations"}, {"formula": "VCl3", "space_group": "P-1", "share_of_atoms": 0.267, "formation_energy_eV_per_atom": -1.498, "structure_is_from": "the Materials Project"}], "energy_above_that_mixture_meV_per_atom": 3}, "notes_on_the_results": {"notes": ["DFT reaches this structure both by itself and after a learned potential has taken the relaxation's first steps. No distortion of lower symmetry was looked for, except any that an order of spins or orbitals brings, so the crystal may be unstable against one.", "The lowest orders that were compared lie within 1 meV per magnetic atom of each other, so in this method the crystal would order only below about 10 K, if at all, unless other pairs of spins couple more strongly.", "The strongest bonds, judged by their lengths, form separate VCl₄ groups, and the shortest contact between those is Cl–Cl at 3.63 Å.", "The crystal lies 13 meV per atom above another structure of this formula, one built by analogy with a form of NbCl₄, in space group P2/m. That structure has a formation energy of −1.225 eV per atom and 23.2 Å³ per atom, and is listed with 5 atoms in its primitive cell. On its own mesh of k-points, that structure's gap is 1.2 eV in r²SCAN+U+rVV10 (a full calculation may find another magnetic order, and a gap that differs by about 1 eV).", "The magnetic order is undecided, since the lowest states are too close to rank with confidence.", "The gap depends on the order: in r²SCAN+U+rVV10 and on the same k-points, another state, with opposed spins and no net moment, has a gap that is 0.10 eV wider.", "Occupations of the d shells' natural orbitals, out of 1 for each spin, with U = 1 eV on V: V1, majority 0.99, 0.35 × 2, 0.29, 0.28 and minority 0.29 × 2, 0.26, 0.20, 0.14; V2, majority 0.99, 0.35 × 2, 0.28 × 2 and minority 0.29 × 2, 0.26, 0.20, 0.14.", "The electrons with a U may settle in several states, and this is the lowest that a search found in this cell.", "The band gap is indirect, from the zone-boundary point k = (0.5, 0.5, 0.5) to the zone-boundary point k = (0.5, 0, 0.5). Both edges of the gap belong to the majority spin. The least direct gap within one spin lies at a point near k = (0.47, 0.29, 0.45). Here k is in the reciprocal axes of the conventional cell."]}, "run_times": {"relaxation_and_ground_state": ["The learned potential PET-OMat, first guess at the structure, which DFT may not use (20 atoms): 11 s on 4 vCPUs (AMD EPYC).", "r²SCAN+U+rVV10 single point, 48 runs: from 5 s (20 atoms, 12 k-points, spin-polarised, light settings) to 46 s (20 atoms, 96 k-points, spin-polarised) on 16 vCPUs, summing to 17 min.", "r²SCAN+U+rVV10 search for the lowest filling of the orbitals, 2 runs (20 atoms, spin-polarised, light settings): 40 s (8 k-points) and 4.6 min (6 k-points) on 4 vCPUs (AMD EPYC).", "r²SCAN+U+rVV10 search for the lowest filling of the orbitals (20 atoms, 8 k-points, spin-polarised, light settings): 99 s on 16 vCPUs (AMD EPYC).", "r²SCAN+U+rVV10 relaxation, 8 runs (spin-polarised): from 20 s (20 atoms, 18 k-points, 5 steps) to 57 s (40 atoms, 36 k-points, 2 steps) on 16 vCPUs, summing to 4.9 min.", "r²SCAN+U+rVV10 single point with band energies, 2 runs (20 atoms, 72 k-points, spin-polarised): 52 s (bands at 140 k-points) and 80 s (bands at 59 k-points) on 16 vCPUs (AMD EPYC).", "Together these used 7.3 vCPU-hours."]}}